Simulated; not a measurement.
{"material": "amorphous Si₀.₈Ga₀.₂O₁.₆₃N₀.₁₈ on GaSb", "family": "amorphous insulators on silicon, germanium and other cubic channels", "design": {"channel": "GaSb", "host": "Si", "guest": "Ga", "share": 0.2, "nitrogen": 0.1}, "what": "one cell of amorphous Si₀.₈Ga₀.₂O₁.₆₃N₀.₁₈", "formula": "Ga8N8O68Si34", "method": "Quenched from the melt with the learned potential PET-MAD, which also gave the vibrations, and relaxed with its cell in r²SCAN (our DFT code). The gap with vibrations is from one snapshot, so its difference from the gap at rest is noisy. A gap is at Γ. It passes over one filled level for every 20 anions, and up to as many empty ones that are spread over fewer than ten atoms. The optical permittivity is from r²SCAN in VASP.", "check_against_measurements": {"summary": "This method failed its check, against internal photoemission from one group on 12 channels and photoemission from seven groups on silicon. Between channels, a change in the insulator's conduction edge over the channel's valence edge was 0.68 eV off (root mean square), where 0.5 was allowed and predicting no change gives 0.70. A change of insulator was 0.69 eV off for electrons, against 0.64, and 0.87 for holes, against 0.92. Without silica, both were about twice as far off as predicting no change. Against internal photoemission, the conduction edges of insulators other than silica lay 0.5 eV too low on silicon, on average, and 0.5 eV too high on germanium. Barriers for holes were 0.7 eV too high on average, and Al₂O₃'s and HfO₂'s on silicon 0.9 to 2.3 eV too high. Nine of the alloy channels weren't compared, SiGe among them. The channel's gap, which the barrier for electrons subtracts, is unchecked, as are the density, the permittivity and the bonds.", "properties": {}}, "caveats": ["By our own rule, a cell is partly crystallised if its cations' strongest Bragg peak is over half a perfect crystal's. Glassy ones have 0.15 to 0.4 of it, and some lie between.", "The hybrid's gaps of these glasses can miss those of real films by about 2 eV either way. Silica's is 9.9 eV against a measured 8.9 (Afanas'ev and Stesmans, 2000)."], "quench_ps": 13.8, "partly_crystallised": false, "density_g_cm3": 2.471, "optical_permittivity_zz": 2.288, "gap_ev": {"r2scan": 4.534, "hse06": 5.621, "dielectric_dependent_pbe0": 8.216, "dielectric_dependent_pbe0_with_vibrations": 8.263}, "cations": {"Ga": {"anions_around": 3.875, "median_bond_angstrom": 1.834}, "Si": {"anions_around": 4.0, "median_bond_angstrom": 1.624}}, "largest_force_left_ev_angstrom": 0.033, "structure_from_learned_potential": {"lattice_angstrom": [[12.241, 0.0, 0.0], [0.0, 12.241, 0.0], [0.0, 0.0, 12.241]], "sites_fractional": [["O", 0.9807, 0.5965, 0.3174], ["Si", 0.9967, 0.4579, 0.5707], ["O", 0.5301, 0.0705, 0.2663], ["O", 0.3985, 0.9401, 0.3572], ["O", 0.3721, 0.4161, 0.8975], ["N", 0.1521, 0.1748, 0.2098], ["Si", 0.0788, 0.3334, 0.9476], ["Ga", 0.1914, 0.1529, 0.3583], ["Si", 0.4944, 0.5008, 0.1986], ["O", 0.5631, 0.4614, 0.3039], ["O", 0.7556, 0.6271, 0.7058], ["Si", 0.6136, 0.1717, 0.2554], ["Si", 0.525, 0.8677, 0.7415], ["O", 0.7573, 0.877, 0.8476], ["Si", 0.6343, 0.6407, 0.655], ["Si", 0.2947, 0.1909, 0.9597], ["Ga", 0.1232, 0.875, 0.4705], ["Si", 0.9929, 0.7227, 0.2753], ["Si", 0.6027, 0.7503, 0.438], ["O", 0.3887, 0.5626, 0.2391], ["O", 0.3013, 0.7073, 0.8785], ["O", 0.6401, 0.8673, 0.4903], ["Si", 0.5686, 0.4088, 0.6422], ["O", 0.2262, 0.0866, 0.0075], ["Ga", 0.8506, 0.1221, 0.6608], ["O", 0.4689, 0.7521, 0.4204], ["O", 0.2838, 0.5786, 0.0489], ["Si", 0.2892, 0.6131, 0.3054], ["Si", 0.8447, 0.0836, 0.3247], ["O", 0.0893, 0.4627, 0.9196], ["O", 0.7798, 0.0907, 0.7885], ["O", 0.3354, 0.0391, 0.1805], ["Si", 0.7743, 0.3305, 0.5416], ["O", 0.4563, 0.3988, 0.1197], ["Si", 0.8875, 0.6345, 0.7141], ["Si", 0.0603, 0.2743, 0.7245], ["O", 0.4964, 0.3381, 0.728], ["O", 0.3727, 0.2014, 0.8519], ["O", 0.9384, 0.5903, 0.8287], ["O", 0.6989, 0.3806, 0.6415], ["Si", 0.2356, 0.6837, 0.9914], ["Si", 0.2896, 0.8927, 0.6325], ["N", 0.2757, 0.8202, 0.5048], ["O", 0.7406, 0.1346, 0.2586], ["O", 0.5513, 0.5811, 0.1117], ["N", 0.1426, 0.9443, 0.1824], ["N", 0.2799, 0.7558, 0.2863], ["O", 0.3155, 0.581, 0.4313], ["O", 0.0821, 0.7283, 0.1759], ["Si", 0.0653, 0.582, 0.8674], ["O", 0.0106, 0.2785, 0.8484], ["O", 0.6696, 0.6544, 0.944], ["O", 0.3828, 0.2194, 0.0577], ["O", 0.7874, 0.0014, 0.4124], ["O", 0.3399, 0.1429, 0.3696], ["O", 0.3366, 0.6395, 0.678], ["N", 0.8153, 0.9551, 0.6331], ["O", 0.1779, 0.5516, 0.2801], ["Si", 0.59, 0.3734, 0.4006], ["Si", 0.1894, 0.8091, 0.1814], ["O", 0.6738, 0.7719, 0.1196], ["O", 0.0343, 0.3105, 0.0696], ["Si", 0.7495, 0.7209, 0.2217], ["O", 0.5934, 0.2306, 0.1376], ["O", 0.5703, 0.2535, 0.3497], ["Ga", 0.6516, 0.7941, 0.9053], ["O", 0.2037, 0.2871, 0.9455], ["O", 0.4146, 0.8933, 0.6743], ["O", 0.0602, 0.3981, 0.6729], ["O", 0.8707, 0.7636, 0.239], ["O", 0.252, 0.7907, 0.067], ["O", 0.6105, 0.9656, 0.7141], ["O", 0.1177, 0.0138, 0.3895], ["O", 0.9418, 0.5706, 0.6126], ["O", 0.0364, 0.9014, 0.5878], ["Si", 0.6599, 0.6423, 0.0737], ["Si", 0.1201, 0.3098, 0.1749], ["Si", 0.0473, 0.9546, 0.2868], ["Si", 0.0713, 0.498, 0.3356], ["N", 0.9951, 0.1725, 0.6432], ["O", 0.0592, 0.3779, 0.2768], ["Ga", 0.9809, 0.236, 0.4938], ["Si", 0.9183, 0.8527, 0.612], ["O", 0.5602, 0.5356, 0.6814], ["Ga", 0.3142, 0.6684, 0.5411], ["O", 0.6329, 0.654, 0.5226], ["Si", 0.248, 0.6935, 0.7604], ["O", 0.9212, 0.1737, 0.3765], ["N", 0.9062, 0.3665, 0.5273], ["O", 0.672, 0.7286, 0.3284], ["Ga", 0.3051, 0.4357, 0.0303], ["Si", 0.4995, 0.2825, 0.0634], ["O", 0.1057, 0.6691, 0.9584], ["Si", 0.7639, 0.9122, 0.5031], ["O", 0.0798, 0.4832, 0.4682], ["N", 0.0394, 0.829, 0.3523], ["O", 0.1356, 0.2136, 0.4823], ["O", 0.7716, 0.1988, 0.5592], ["O", 0.1829, 0.2255, 0.72], ["O", 0.1415, 0.6137, 0.7616], ["O", 0.2276, 0.3772, 0.1417], ["Si", 0.7371, 0.971, 0.7566], ["O", 0.5429, 0.3, 0.94], ["O", 0.2385, 0.0088, 0.6055], ["O", 0.2182, 0.8156, 0.7134], ["Si", 0.4016, 0.056, 0.2934], ["O", 0.9221, 0.7623, 0.7062], ["Si", 0.2106, 0.0641, 0.1404], ["Ga", 0.1526, 0.1274, 0.6126], ["O", 0.7538, 0.5999, 0.1606], ["O", 0.7177, 0.3761, 0.4299], ["O", 0.5807, 0.7513, 0.7038], ["Si", 0.4446, 0.3172, 0.8481], ["O", 0.5243, 0.3935, 0.5157], ["O", 0.5196, 0.8528, 0.8729], ["O", 0.8509, 0.8094, 0.5026], ["O", 0.9305, 0.0083, 0.2527], ["Si", 0.3581, 0.8216, 0.3828]]}, "structure_after_r2scan": {"lattice_angstrom": [[12.053, 0.264, 0.084], [0.264, 12.347, 0.256], [0.084, 0.256, 12.259]], "sites_fractional": [["O", 0.9851, 0.6034, 0.3169], ["Si", 0.9991, 0.454, 0.57], ["O", 0.5362, 0.0728, 0.2691], ["O", 0.4067, 0.9361, 0.3569], ["O", 0.3626, 0.42, 0.8941], ["N", 0.1515, 0.1765, 0.214], ["Si", 0.073, 0.3355, 0.9522], ["Ga", 0.1898, 0.1474, 0.3626], ["Si", 0.4957, 0.4997, 0.1892], ["O", 0.559, 0.4543, 0.2967], ["O", 0.7548, 0.6163, 0.7048], ["Si", 0.6134, 0.1762, 0.2591], ["Si", 0.523, 0.8545, 0.7478], ["O", 0.7582, 0.8792, 0.855], ["Si", 0.6368, 0.6394, 0.6467], ["Si", 0.2975, 0.1944, 0.9617], ["Ga", 0.1204, 0.8704, 0.4717], ["Si", 0.9942, 0.73, 0.2745], ["Si", 0.607, 0.7564, 0.4338], ["O", 0.3979, 0.5793, 0.2272], ["O", 0.2978, 0.7027, 0.8743], ["O", 0.6361, 0.8729, 0.4825], ["Si", 0.5642, 0.4141, 0.6365], ["O", 0.2326, 0.0898, 0.0108], ["Ga", 0.8439, 0.1211, 0.6645], ["O", 0.4709, 0.7483, 0.4254], ["O", 0.2758, 0.5805, 0.0512], ["Si", 0.2965, 0.6171, 0.3037], ["Si", 0.8477, 0.0916, 0.3288], ["O", 0.0875, 0.4647, 0.9298], ["O", 0.7621, 0.0894, 0.7863], ["O", 0.3402, 0.041, 0.1844], ["Si", 0.7738, 0.3343, 0.5391], ["O", 0.4483, 0.404, 0.1154], ["Si", 0.8868, 0.6289, 0.7139], ["Si", 0.0559, 0.2672, 0.7321], ["O", 0.4935, 0.3465, 0.7269], ["O", 0.3773, 0.2073, 0.8541], ["O", 0.9346, 0.5868, 0.8319], ["O", 0.6967, 0.3839, 0.6378], ["Si", 0.2295, 0.6869, 0.9886], ["Si", 0.2854, 0.8836, 0.6333], ["N", 0.2767, 0.8171, 0.5044], ["O", 0.7447, 0.1459, 0.2592], ["O", 0.57, 0.5647, 0.1009], ["N", 0.146, 0.9487, 0.1807], ["N", 0.2832, 0.7602, 0.2847], ["O", 0.3277, 0.5812, 0.4286], ["O", 0.0855, 0.7369, 0.1754], ["Si", 0.0621, 0.583, 0.8721], ["O", 0.0046, 0.2848, 0.8548], ["O", 0.6999, 0.6457, 0.9431], ["O", 0.3832, 0.2233, 0.0591], ["O", 0.7858, 0.011, 0.4163], ["O", 0.3409, 0.1383, 0.3726], ["O", 0.3377, 0.6316, 0.6764], ["N", 0.8066, 0.9544, 0.6348], ["O", 0.1879, 0.5517, 0.2828], ["Si", 0.5869, 0.3707, 0.3989], ["Si", 0.1935, 0.8138, 0.1767], ["O", 0.6752, 0.7665, 0.1021], ["O", 0.0275, 0.3126, 0.0752], ["Si", 0.7508, 0.7272, 0.2144], ["O", 0.5912, 0.2385, 0.1416], ["O", 0.5682, 0.251, 0.3569], ["Ga", 0.664, 0.791, 0.9243], ["O", 0.1996, 0.2871, 0.9456], ["O", 0.4061, 0.8811, 0.687], ["O", 0.0625, 0.387, 0.6706], ["O", 0.8702, 0.773, 0.2317], ["O", 0.2503, 0.7923, 0.0589], ["O", 0.5991, 0.9586, 0.7221], ["O", 0.1207, 0.0085, 0.3884], ["O", 0.9478, 0.5674, 0.6147], ["O", 0.0307, 0.8998, 0.5876], ["Si", 0.6779, 0.6297, 0.0707], ["Si", 0.1164, 0.3118, 0.1778], ["Si", 0.0503, 0.9568, 0.2867], ["Si", 0.077, 0.5011, 0.3356], ["N", 0.9897, 0.1708, 0.6522], ["O", 0.0603, 0.3848, 0.2786], ["Ga", 0.9786, 0.2355, 0.4987], ["Si", 0.9127, 0.8514, 0.6133], ["O", 0.5545, 0.5411, 0.6657], ["Ga", 0.3273, 0.6651, 0.5381], ["O", 0.651, 0.6582, 0.5145], ["Si", 0.2457, 0.6848, 0.7577], ["O", 0.925, 0.1751, 0.3815], ["N", 0.9062, 0.3701, 0.526], ["O", 0.6668, 0.7434, 0.3161], ["Ga", 0.2964, 0.4404, 0.0269], ["Si", 0.4969, 0.2884, 0.0628], ["O", 0.0979, 0.6736, 0.9557], ["Si", 0.7581, 0.9179, 0.5035], ["O", 0.0844, 0.4813, 0.4679], ["N", 0.0382, 0.8308, 0.3522], ["O", 0.1342, 0.2059, 0.4872], ["O", 0.7725, 0.2034, 0.5578], ["O", 0.1783, 0.2079, 0.7321], ["O", 0.1413, 0.6059, 0.765], ["O", 0.2229, 0.3762, 0.1382], ["Si", 0.7271, 0.9694, 0.7599], ["O", 0.5424, 0.3068, 0.9393], ["O", 0.2341, 0.0013, 0.6048], ["O", 0.2074, 0.8051, 0.7073], ["Si", 0.4063, 0.055, 0.2959], ["O", 0.9163, 0.7558, 0.7048], ["Si", 0.2135, 0.0682, 0.1436], ["Ga", 0.149, 0.1211, 0.6207], ["O", 0.7656, 0.6028, 0.17], ["O", 0.7163, 0.3766, 0.425], ["O", 0.5799, 0.7496, 0.6897], ["Si", 0.4425, 0.3235, 0.8476], ["O", 0.5195, 0.3955, 0.5127], ["O", 0.5246, 0.8274, 0.8778], ["O", 0.8484, 0.8143, 0.5035], ["O", 0.9326, 0.017, 0.2545], ["Si", 0.359, 0.8217, 0.3816]]}, "run_times": ["r²SCAN and HSE06 on the channel's crystal in our DFT code (8 atoms): 64 s on 16 vCPUs (AMD EPYC).", "melt, quench and vibrations of the glass with PET-MAD, 6 runs (118 atoms): 3,017 to 3,439 s each on 4 vCPUs (AMD EPYC).", "r²SCAN relaxation of the glass in our DFT code, 6 runs (118 atoms): 112 to 218 s each on 16 vCPUs (AMD EPYC).", "levels of the glass in our DFT code, once with HSE06 and twice with dielectric-dependent PBE0, 6 runs (118 atoms): 243 to 452 s each on 16 vCPUs (AMD EPYC, Intel Xeon).", "melt and quench of the insulator on the channel with PET-MAD, 10 runs (282 atoms): 706 to 1,821 s each on 16 vCPUs (AMD EPYC, Intel Xeon).", "r²SCAN relaxation of the stack in our DFT code, 10 runs (282 atoms): 394 to 677 s each on 16 vCPUs (AMD EPYC, Intel Xeon)."]}